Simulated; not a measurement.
{"formula": "LiTcO4·3H2O", "space_group": "P6_3mc", "property": "electronic permittivity and Born charges", "method": {"name": "HSE06 perturbation theory, with the ions held, on the structure from r²SCAN+rVV10", "program": "dft", "known_error": "In our tests of HSE06 on 19 crystals without moments, the electronic permittivity was typically 2% from the measured one, and at worst 35% too low, but no tested crystal was molecular or hydrogen-bonded."}, "notes": ["The indices and the reflectance, at normal incidence, hold well below the gap and above the vibrations, and the polarisability is by Clausius and Mossotti's relation. A single permittivity is a mean over directions, and the single index and the reflectance follow from the mean electronic permittivity. The principal indices are listed lowest first, and the birefringence is their spread.", "Tensors have x along a and y in the plane of a and b, and a Born tensor is that of the atom at its site's listed position, with a row for each direction of the field. An element's sites are numbered in the structure's order.", "The structure's stability wasn't tested in HSE06.", "The remaining notes are on the crystal's structure and ground state.", "The gap in r²SCAN+rVV10 is typically 20 to 30% too narrow, by our tests."], "values": {"electronic_permittivity": 2.69, "refractive_index": 1.64, "principal_refractive_indices": [1.593, 1.662, 1.662], "birefringence": 0.069, "reflectance_below_the_gap": 0.059, "electronic_polarisability_Å3_per_formula_unit": 11.9, "electronic_permittivity_tensor": [[2.76, 0, 0], [0, 2.76, 0], [0, 0, 2.54]], "born_charges_e": [{"site": "Li", "mean": 1.09, "tensor": [[1.08, 0, 0], [0, 1.08, 0], [0, 0, 1.09]]}, {"site": "Tc", "mean": 3.63, "tensor": [[3.67, 0, 0], [0, 3.67, 0], [0, 0, 3.56]]}, {"site": "O1", "mean": -1.14, "tensor": [[-0.55, 0, 0], [0, -0.55, 0], [0, 0, -2.32]]}, {"site": "O2", "mean": -1.03, "tensor": [[-0.95, -0.19, 0], [-0.19, -1.18, 0], [-0.06, 0.04, -0.95]]}, {"site": "O3", "mean": -1.32, "tensor": [[-2.11, 0.82, -0.49], [0.82, -1.16, 0.28], [-0.51, 0.29, -0.69]]}, {"site": "H", "mean": 0.58, "tensor": [[0.94, -0.25, -0.08], [-0.03, 0.36, -0.01], [0.1, 0.05, 0.43]]}]}, "structure": {"cell": {"a": 7.782, "c": 5.3}, "sites": [["Li", "2a", 0, 0, 0], ["Tc", "2b", "1/3", "2/3", 0.2021], ["O", "2b", "1/3", "2/3", 0.8808], ["O", "6c", 0.1216, 0.8784, 0.7498], ["O", "6c", 0.454, 0.546, 0.3062], ["H", "12d", 0.0667, 0.3314, 0.7543]], "relaxed_in": "r²SCAN+rVV10", "starting_structure": "a calculated one from the Materials Project"}, "ground_state": {"method": "r²SCAN+rVV10", "program": "dft", "energy_above_hull_meV_per_atom": 0, "magnetic_order": "none"}, "run_times": {"this_property": ["HSE06 single point (30 atoms, 12 k-points): 12 s on 16 vCPUs (AMD EPYC).", "HSE06 DFPT permittivity and Born charges with their ground state (30 atoms, 12 k-points, further k-points of its own for the field's response): 39 s on 16 vCPUs (AMD EPYC).", "Together these used 14 vCPU-minutes."]}}